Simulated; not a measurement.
{"formula": "Sb2S3", "space_group": "Pnma", "property": "point defect", "of": {"defect": "interstitial S"}, "method": {"name": "HSE06 supercell at one k-point, with the atoms relaxed from where r²SCAN+rVV10 left them after a search in PBEsol, and corrected for its size, with r²SCAN+rVV10's changes of energy in a larger supercell of 120 atoms", "program": "VASP 6.6.1, with our DFT code for the band gap and the permittivities, and pydefect 0.10.1 for the correction", "known_error": "This sort of defect wasn't checked systematically, but donors' levels deeper than 0.1 eV were 0.3 eV from measured ones on average, and anion vacancies' 0.5 eV; those tests had no larger supercell and no relaxation in the hybrid."}, "notes": ["Charges from +4 to −2 were calculated, in a supercell of 60 atoms whose images lie 11.2 Å apart. There, at one mean-value k-point, away from Γ, VASP relaxed 56 defect structures with PBEsol, and then, with r²SCAN+rVV10, the best at each charge that the defect held. A relaxation stops, often at its first step in the second functional, once it is predicted to gain under 4 meV more in the first or 8 meV in the second, and that gain is counted. One that runs out of steps may have up to 50 meV left. The size correction (after Kumagai and Oba) uses a static permittivity of 11 to 124 by axis.", "The search stops at a charge of +4, though the defect has more electrons to lose. So a level may be missing where the Fermi level is low.", "Each charge's spin was chosen at a k-point that splits degenerate levels, and in PBEsol unless another came close there, so a higher one may be the true one. Only its likeliest places were calculated, so a lower one may have been missed. Only the nearest neighbours are listed, so longer bonds may be left out.", "The remaining notes are on the crystal's structure and ground state.", "The gap in r²SCAN+rVV10 is typically 20 to 30% too narrow, by our tests."], "caution": "The crystal's structure or ground state is in some doubt; see the notes after the results.", "values": {"host_band_gap_eV": 1.83, "stable_charges": null, "transition_levels": [{"charges": "+4/+2", "above_valence_band_eV": null, "below_conduction_band_eV": null}, {"charges": "+2/0", "above_valence_band_eV": null, "below_conduction_band_eV": null}, {"charges": "0/-2", "above_valence_band_eV": null, "below_conduction_band_eV": null}]}, "structure": {"cell": {"a": 11.472, "b": 3.841, "c": 11.215}, "sites": [["Sb", "4c", 0.029, 0.25, 0.1734], ["Sb", "4c", 0.3525, 0.25, 0.9652], ["S", "4c", 0.0496, 0.25, 0.6224], ["S", "4c", 0.2048, 0.25, 0.3092], ["S", "4c", 0.376, 0.25, 0.5607]], "relaxed_in": "r²SCAN+rVV10", "starting_structure": "a measured one from the Crystallography Open Database"}, "ground_state": {"method": "r²SCAN+rVV10", "program": "our DFT code", "energy_above_hull_meV_per_atom": 0, "magnetic_order": "none"}, "notes_on_the_results": {"notes": ["VASP then relaxed the perfect cell and seven of the defect's structures in HSE06, on the same lattice but without dispersion forces. The perfect cell's atoms moved by up to 0.04 Å, which gained 0.26 eV, and the defect's structures were given the same moves beforehand. The valence-band top is the perfect cell's highest level, moved by r²SCAN's step from its k-point to the true top. The gap of 1.83 eV is HSE06's by our DFT code on r²SCAN's structure, plus the 0.01 eV by which relaxing widened it at the cell's k-point. These values leave out spin–orbit coupling, which narrows the ground state's gap by 0.05 eV.", "With r²SCAN+rVV10, VASP also relaxed the states that are stable or nearly so in a larger supercell, of 120 atoms whose images lie 16.0 Å apart, and corrected them likewise. That changed their energies by +0.27 eV at +4, +0.18 eV at +3, −0.06 eV at +2, −0.13 eV at +1, −0.06 eV at 0 and −0.12 eV at −2. HSE06 wasn't run in that cell, and its energies at those charges are given the same changes. A still larger cell might move a level by up to as much again, either way.", "As the Fermi level rises through the gap, the defect's charge seems to go from +4 to +2, then 0, then −2. (+4/+2) isn't settled, and came out 0.54 eV above the valence-band top and 1.30 eV below the conduction-band bottom. It takes more than one electron at once (negative U), and there the charge +3 lies 0.16 eV higher. (+2/0) isn't settled, and came out 0.59 eV above the valence-band top and 1.24 eV below the conduction-band bottom. It takes more than one electron at once (negative U), and there the charge +1 lies 0.25 eV higher. (0/−2) isn't settled: at a charge of −1, the search for a trapped hole found only one that has at most a quarter of its orbital on any one atom, and whose depth this method can't give. Whatever that state's energy, the charges 0 and −2 cross 1.35 eV above the valence-band top and 0.48 eV below the conduction-band bottom. The charge of 0 may not be stable at all, since the state at a charge of −1 may lie lower.", "Counting from the valence-band top, the study from r²SCAN+rVV10's energies, in HSE06's gap of 1.82 eV on r²SCAN's structure, has (+4/+2) at 0.52 eV; (+2/0) at 0.57 eV; (0/−2) unsettled at 1.19 eV.", "At a charge of −2, it has 4 Sb at 2.48 to 2.80 Å and 2 S at 2.85 to 2.89 Å. At a charge of 0, it has 1 S at 2.01 Å, and one S atom has moved 1.1 Å away from it. At a charge of +2, it has 2 S at 2.03 Å. At a charge of +4, it has 2 S at 1.99 to 2.04 Å.", "The defect's own relaxation in HSE06 gained 0.15 eV at +4, 0.08 eV at +3, 0.06 eV at +2, 0.08 eV at +1, 0.03 eV at 0 and 0.04 eV at −2.", "The following capture's numbers are only for information, and aren't settled, since one of its two states isn't counted as stable. At a charge of +2 the defect can capture an electron from the conduction-band bottom, which frees 0.99 eV. Its luminescence isn't settled, since with the atoms held the charge of +1 didn't stay on the defect, so these numbers are only for information. The atoms then rearrange, by 23.5 amu^½ Å in mass-weighted distance, and give 1.09 eV to phonons, which is more than that, so it gives off no light. Of that relaxation, 0.06 eV is the correction for the cell's size, mostly for the ions' polarisation beyond it. The motion and its forces are only those within the cell. An atom moves by 1.5 Å or more, so that distance is too long if a like site lies nearer. By the forces that set off that motion, the phonons' mean energy is 8 meV, and so the Huang–Rhys factor is 138. The two states' parabolas cross 0.00 eV up, which is the classical barrier to capture without light. Any error in HSE06's gap passes into these energies. This capture is at the level (+2/+1), 0.84 eV above the valence-band top and 0.99 eV below the conduction-band bottom. That isn't among the levels above, since the state at a charge of +1 misses being stable by 0.25 eV where it comes nearest. In that state, with one unpaired electron and 42% of the atoms' spin on two S and one Sb, it has 1 S at 1.99 Å, and one S atom has moved 1.1 Å away from it.", "These further numbers aren't settled. A state at a charge of −1 isn't counted, since a carrier is held only weakly or loosely, and a distortion that wasn't calculated might trap it. If it is counted, then by HSE06's own states, at +4, +3, +2, +1, 0, −1 and −2, the metastable (−1/−2) lies 0.61 eV above the valence-band top, and the uncounted state at a charge of −1 misses being stable by 0.75 eV.", "The remaining notes are on the crystal's structure and ground state.", "Only estimates put some other structures of this formula higher, so one may still be lower. They rest partly on a stored DFT result in ABINIT's r²SCAN, shifted by a fit to the scale of our DFT code's r²SCAN+rVV10, and partly on a structure that a learned potential relaxed, and DFT didn't."]}, "run_times": {"this_property": ["Our DFT code, r²SCAN single point, 2 runs (20 atoms): 10 s (20 k-points) and 14 s (90 k-points) on 4 vCPUs.", "Our DFT code, r²SCAN single point with band energies, 6 runs (20 atoms): from 13 s (48 k-points, bands at 4 k-points) to 35 s (20 k-points, bands at 16 k-points) on 4 vCPUs, summing to 2.1 min.", "Our DFT code, HSE06 single point with band energies (20 atoms, 32 k-points, bands at 2 k-points): 1.9 min on 32 vCPUs (AMD EPYC).", "Our DFT code, r²SCAN DFPT Γ-point phonons, permittivity and Born charges with their ground state (20 atoms, 32 k-points, further k-points of its own for the field's response): 2.3 min on 16 vCPUs (AMD EPYC).", "Our DFT code, r²SCAN DFPT Γ-point phonons with their ground state (20 atoms, 126 k-points): 2.0 min on 16 vCPUs (AMD EPYC).", "pydefect, finite-size charge corrections, 67 runs: 2 to 6 s each on 4 vCPUs, summing to 3.0 min.", "Its runs, timed or not, include those on the perfect crystal, and the semilocal search for the defect's structures."]}}